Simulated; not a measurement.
{"formula": "Rb4Hg3F12", "space_group": "R-3m", "property": "relaxed structure and formation energy", "method": {"name": "r²SCAN", "program": "dft", "known_error": "On oxides and halides in our tests, it missed measured formation enthalpies by 0.07 eV per atom and volumes by 1% on average. Its competing phases and elements may have used any of our builds. Put on one zero, their energies agreed within 0.13 meV per atom in nine of ten, but about one magnetic run in fifty ended in another state."}, "notes": ["A learned potential took the relaxation's first steps, and DFT finished it. No distortion of lower symmetry was looked for, except any that an order of spins or orbitals brings, so the crystal may be unstable against one.", "The values with spin–orbit coupling rest on a further run, with no atom moved and the spins started along c. All the others leave it out.", "The hull is built from a list of measured and predicted phases of these elements, in the same method. Most of those were relaxed by a learned potential and then loosely by DFT, which in a few left the potential's cell as it was.", "The states at the Fermi level are averaged over about 0.1 eV.", "A label such as Rb1 counts that element's sites, in the structure's order.", "The formation energy is relative to bcc Rb, solid Hg and F₂ molecules.", "Without a U, r²SCAN can turn an insulating oxide or halide with moments into a metal.", "r²SCAN can give a metal moments that are too large, or that the real one lacks, and can choose the wrong order."], "caution": "Some of these results are doubtful; see the notes after them.", "structure": {"cell": {"a": 6.258, "c": 29.556}, "sites": [["Rb", "6c", 0, 0, 0.1361], ["Rb", "6c", 0, 0, 0.2864], ["Hg", "3a", 0, 0, 0], ["Hg", "6c", 0, 0, 0.4226], ["F", "18h", 0.1575, 0.8425, 0.2117], ["F", "18h", 0.1642, 0.8358, 0.6247]], "relaxed_in": "r²SCAN", "before_relaxation": {"source": "a guess, made by putting other elements into another crystal's structure, and relaxing or resizing it with learned potentials", "space_group": "R-3m", "cell": {"a": 6.251, "c": 29.723}, "sites": [["Rb", "6c", 0, 0, 0.1378], ["Rb", "6c", 0, 0, 0.2859], ["Hg", "3a", 0, 0, 0], ["Hg", "6c", 0, 0, 0.4216], ["F", "18h", 0.1584, 0.8416, 0.2121], ["F", "18h", 0.1644, 0.8356, 0.6256]]}}, "values": {"formation_energy_eV_per_atom": -2.09, "energy_above_hull_meV_per_atom": 7, "cohesive_energy_eV_per_atom": 2.88, "band_gap_eV": 0.0, "states_at_fermi_level_per_eV_per_atom": 0.27, "unenhanced_sommerfeld_coefficient_mJ_per_K2_per_mol_of_atoms": 0.63, "density_g_per_cm3": 5.82, "volume_Å3_per_atom": 17.59, "magnetic_order": "antiferromagnetic", "kind_of_order_is_decided_in_this_method": true, "net_moment_μB_per_formula_unit": 0.0, "formation_energy_with_spin_orbit_eV_per_atom": -2.093, "band_gap_with_spin_orbit_eV": 0.0, "states_at_fermi_level_with_spin_orbit_per_eV_per_atom": 0.27, "dimensions_of_bonding": 3, "is_polar": false, "nearest_neighbours_Å": {"Hg–F": 2.13, "Rb–F": 2.79}, "neighbours": {"Rb1": "12 F (3 at 2.81, 6 at 3.16 and 3 at 3.33 Å) [RbF₁₂ anticuboctahedron]", "Rb2": "12 F (3 at 2.79, 6 at 3.13 and 3 at 3.17 Å) [RbF₁₂ cuboctahedron]", "Hg1": "6 F at 2.21 Å [HgF₆ octahedron]", "Hg2": "6 F (3 at 2.13 and 3 at 2.26 Å) [HgF₆ octahedron, angles 86 to 101°]", "F1": "1 Hg at 2.13 Å and 4 Rb (1 at 2.79, 1 at 2.81 and 2 at 3.16 Å)", "F2": "2 Hg at 2.21 and 2.26 Å (176° apart) and 4 Rb (2 at 3.13, 1 at 3.17 and 1 at 3.33 Å)"}, "shortest_distances_of_other_pairs_Å": {"Rb–Hg": 3.82}, "lowest_mixture_of_other_formulas": [{"formula": "Rb2HgF5", "space_group": "C2/c", "share_of_atoms": 0.421, "formation_energy_eV_per_atom": -2.179, "structure_is_by_analogy": true}, {"formula": "RbHgF4", "space_group": "C2/c", "share_of_atoms": 0.316, "formation_energy_eV_per_atom": -1.924, "structure_is_from": "Alexandria"}, {"formula": "RbHgF3", "space_group": "Pnma", "share_of_atoms": 0.263, "formation_energy_eV_per_atom": -2.174, "structure_is_by_analogy": true}], "energy_above_that_mixture_meV_per_atom": 7}, "notes_on_the_results": {"notes": ["Through its 6 F, Hg1 shares corners with 6 Hg (Hg–F–Hg 176°). Through its 6 F, Hg2 shares corners with 3 Hg (Hg–F–Hg 176°). That count leaves out Rb.", "The RbHgF₃ in the mixture lies 11 meV per atom below a measured form, which is in space group Pm-3m (COD 1527534).", "Learned potentials relaxed some other structures of this formula and put them higher, and DFT didn't calculate them. The nearest is in space group Im-3, and is estimated to lie about 65 meV per atom higher.", "The relaxed crystal is itself among the listed phases, one built by analogy with a form of K₄Fe₃F₁₂.", "The Hg ions lie on a symmetry axis and, by a rough count from the net moment, may have their d level partly filled. Uniform strains that split it led to no clearly lower state, but no run started from a Jahn–Teller distortion that alternates from ion to ion. So r²SCAN could have missed a gap that needs such a distortion, or an order of the orbitals or charges.", "It has no gap, as the valence and conduction bands overlap, by at least 0.37 eV.", "With spin–orbit coupling it has no gap, as the valence and conduction bands overlap by at least 0.36 eV. Without it there is none, as they overlap by at least 0.37 eV. The two overlaps come from different k-points, so a change in them needn't all be the coupling's."]}, "run_times": {"relaxation_and_ground_state": ["The learned potential PET-MAD, first guess at the structure, which DFT may not use (19 atoms): 12 s on 4 vCPUs (AMD EPYC).", "r²SCAN single point, 12 runs (19 atoms): from 11 s (64 k-points, light settings) to 33 s (32 k-points, spin-polarised, light settings) on 4 vCPUs (Intel Xeon), summing to 4.5 min.", "r²SCAN single point, 11 runs: from 4 s (19 atoms, 98 k-points, spin-polarised, light settings) to 55 s (38 atoms, 64 k-points, spin-polarised, light settings) on 16 vCPUs, summing to 3.6 min.", "r²SCAN relaxation, 3 runs (19 atoms, 108 k-points): from 7 s (5 steps) to 16 s (spin-polarised, 6 steps) on 16 vCPUs, summing to 33 s.", "r²SCAN single point with band energies, 3 runs (19 atoms, 256 k-points, spin-polarised): from 13 s (bands at 15 k-points) to 49 s (bands at 11 k-points) on 16 vCPUs, summing to 1.8 min.", "r²SCAN single point with density of states (19 atoms, 64 k-points, 512-point k-mesh for the density of states, spin-polarised): 31 s on 16 vCPUs (Intel Xeon).", "r²SCAN+SOC single point with density of states (19 atoms, 64 k-points, 512-point k-mesh for the density of states): 1.9 min on 16 vCPUs (Intel Xeon).", "r²SCAN+SOC single point with band energies (19 atoms, 64 k-points, bands at 11 k-points): 27 s on 16 vCPUs (AMD EPYC).", "Together these used 2.6 vCPU-hours."]}}